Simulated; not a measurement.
{"material": "amorphous SiO₂/largely crystalline HfO₂ with an oxide layer of Zr, at 3.6×10¹⁴ cations/cm²", "family": "thinner and thicker dipole layers between amorphous silica and largely crystalline hafnia", "design": {"dopant": "Zr", "codopant": null, "share": 50, "cations": 4}, "added_cations_1e14_per_cm2": {"Zr": 3.63}, "method": "Learned potentials made this structure. NEP89 quenched the two films, and PET-MAD relaxed them, and then, with every mass set to 25 u, melted the middle of the stack at 5000 K, held it at 3200 K for 4.5 ps, cooled it to 1400 K in 9 ps and then to 100 K, and relaxed it. r²SCAN at 500 eV (PAW, Γ point, dipole correction) then relaxed it for up to 12 steps, towards 0.12 eV/Å. Atoms tagged 0 stayed where the potentials put them, and those tagged 2 moved as one body. The undoped stacks' and crystalline oxides' values were calculated beforehand in the DFT code, with the same PAW files. A threshold shift is the vacuum step of a blank, which is the same stack with a layer of HfO₂, less this stack's. The blank's layer has as many cations as this one. What HSE06 adds to the blank is taken from a blank with eight. No cell was tested for whether bonds still join the silica to the hafnia.", "check_against_measurements": "At this dose the method failed its check. With La, Al and Y, mean shifts from the blank were 0.165 V off, where predicting no shift gives 0.166, though the three came out in the measured order. From the stack with no layer, which wasn't the check's zero, they were 0.05 V off. The measured values were interpolated or scaled from other doses, and the other elements and quantities are unchecked at this one. No measured shift was compared for Zr.", "limits": "There is no silicon channel, gate metal or fixed charge, and the layer was put at the interface by hand. The potentials have no explicit long-range electrostatics. PET-MAD's energies favour large dipoles more than r²SCAN's do, so it probably exaggerates differences between layers. The slab's free faces can set its gap. The melt's height is fixed by an assumed volume for each oxide, which the added thickness mostly repeats.", "note": "This is one small glass. Its step scatters from glass to glass by 0.6 to 1.2 V, depending on the layer, so only the mean of many is a prediction. A state's shares are as the DFT code divides it among the atoms, and another division would give other shares.", "zero_of_the_shifts": "The blank only adds HfO₂ to HfO₂, which should shift nothing, yet its vacuum step lies 0.21 ± 0.05 V from that of the stack with no layer, for an unknown cause. So the zero of these shifts is unsure by about that much, and those from the blank were mostly more negative than the measured ones. This layer's mean shift is negative from the blank and positive from the stack with no layer, so the calculation doesn't show which way it moves a threshold.", "threshold_shift_of_all_cells_V": {"mean": -0.005, "standard_error": 0.066, "cells": 126, "mean_from_the_stack_with_no_layer": 0.207}, "r2SCAN": {"vacuum_step_hafnia_less_silica_eV": -2.054, "slab_gap_eV": 4.045, "highest_filled_state_shares": {"O": 0.94, "Si": 0.0, "Hf": 0.04, "Zr": 0.02}, "lowest_empty_state_shares": {"O": 0.39, "Si": 0.0, "Hf": 0.61, "Zr": 0.0}, "threshold_shift_V": 0.652, "largest_force_left_eV_per_angstrom": 0.076, "dopants": {"Zr": {"effective_coordination_number": 5.2, "oxygen_bond_angstrom": 2.075, "share_of_its_oxygens_on_Si": 0.37, "share_of_its_oxygens_on_Hf": 0.74}}, "Si_O_Si_bridges": 43, "oxygens_on_one_Si": 10, "O_O_bonds": 0}, "structure_from_the_learned_potentials": {"cell_angstrom": [10.5, 10.5, 28.0], "elements": "O O O Si O Si Si Si Si O O O Si O O Si O O Si O Si O O Si O Si O Si O Si O O O O O Si O O Si O Si O O O O O O Si O O O O O O O Si O Si Si Si Si O Si O O O O O Si O O O O Hf O Hf Hf O O O O O O O O O Hf Hf O O O Hf O Hf O O O O Hf O Hf O O O Hf O Hf Hf O O O O Hf Hf Hf O Hf Hf O Hf O O O Hf Hf Hf O O O Hf O Hf O O O O O O O O Hf O O O Zr O O Zr O Zr O O O O Zr O", "tags": "101001111001011111000011000010001111110101010010000100011110101101010100221221221222211121211122222122112111212212211112111122121221112121111222111111111111", "positions_angstrom": [[2.885, 5.301, 10.377], [8.64, 5.703, 7.75], [1.825, 9.698, 9.295], [5.654, 4.928, 6.94], [6.681, 10.021, 9.05], [5.41, 0.477, 8.997], [0.859, 2.483, 11.126], [3.865, 5.714, 11.62], [1.628, 4.814, 9.476], [6.353, 4.644, 8.387], [8.553, 8.902, 7.632], [0.346, 0.298, 14.163], [1.719, 0.686, 8.731], [10.109, 1.518, 11.423], [7.554, 5.983, 11.88], [8.918, 0.462, 11.356], [4.304, 9.828, 8.606], [8.641, 10.271, 12.83], [2.967, 1.622, 6.162], [2.766, 3.223, 5.851], [8.082, 9.222, 9.129], [2.188, 3.916, 8.22], [7.534, 7.73, 9.778], [9.317, 10.363, 14.339], [8.873, 7.211, 5.603], [7.969, 4.474, 8.597], [9.904, 9.843, 5.591], [2.728, 4.519, 6.805], [8.975, 3.961, 12.689], [0.227, 0.651, 6.132], [0.451, 7.987, 6.973], [4.494, 1.259, 5.669], [6.491, 3.44, 11.708], [9.148, 9.884, 10.154], [8.377, 4.33, 10.116], [3.158, 8.818, 9.157], [1.733, 1.648, 10.044], [5.246, 6.36, 10.984], [8.563, 2.838, 6.209], [9.316, 8.836, 14.971], [8.208, 5.837, 6.179], [5.138, 1.312, 10.385], [2.876, 1.287, 7.756], [5.772, 1.152, 12.949], [8.455, 3.114, 7.823], [5.592, 3.574, 6.075], [1.969, 9.458, 12.65], [9.53, 8.482, 6.419], [0.432, 0.506, 7.748], [6.58, 5.996, 6.132], [1.726, 0.815, 5.47], [3.091, 6.851, 12.516], [4.114, 5.325, 7.066], [0.811, 6.047, 8.759], [7.326, 1.817, 5.794], [6.717, 7.149, 11.097], [4.303, 9.031, 13.312], [1.804, 10.09, 14.165], [3.215, 8.457, 12.277], [1.43, 6.865, 7.507], [6.194, 1.833, 11.552], [1.761, 5.754, 6.356], [7.823, 4.402, 11.642], [0.624, 3.923, 10.387], [8.563, 4.352, 5.524], [3.99, 4.412, 12.623], [5.712, 1.647, 7.908], [3.563, 8.497, 10.686], [5.797, 2.002, 6.337], [7.6, 1.266, 10.989], [2.737, 7.598, 8.137], [9.898, 2.016, 5.828], [8.214, 3.156, 20.717], [9.688, 10.155, 22.101], [9.36, 3.068, 16.846], [9.69, 3.155, 22.101], [1.85, 8.405, 20.998], [6.606, 8.467, 12.006], [0.484, 4.903, 22.469], [2.964, 6.655, 20.714], [8.478, 0.884, 15.218], [5.684, 6.657, 20.52], [8.542, 1.406, 22.53], [3.291, 4.905, 22.528], [8.212, 6.658, 20.718], [4.32, 4.684, 18.185], [5.619, 3.147, 18.424], [0.079, 7.3, 15.227], [0.483, 8.406, 22.472], [6.882, 3.184, 16.876], [5.683, 10.155, 20.52], [5.363, 10.148, 18.373], [3.935, 6.67, 16.742], [0.306, 6.533, 18.429], [0.437, 3.154, 20.513], [5.732, 1.405, 22.477], [2.966, 3.155, 20.713], [8.543, 8.407, 22.53], [4.437, 3.154, 22.104], [4.334, 1.557, 18.24], [7.101, 1.406, 21.005], [3.29, 1.406, 22.527], [9.581, 1.484, 18.729], [6.828, 4.908, 18.868], [7.102, 4.906, 21.004], [9.547, 4.94, 18.534], [5.448, 6.595, 18.27], [0.274, 10.329, 18.462], [0.434, 10.154, 20.514], [6.9, 6.499, 16.838], [0.435, 6.656, 20.515], [8.544, 4.908, 22.529], [7.725, 8.523, 16.739], [7.099, 8.407, 21.007], [1.853, 4.904, 20.998], [1.469, 10.348, 16.903], [2.797, 4.809, 16.801], [10.472, 4.57, 13.835], [1.645, 4.958, 18.747], [4.434, 10.155, 22.104], [9.483, 5.339, 15.411], [2.742, 0.905, 14.613], [1.624, 1.425, 18.887], [8.182, 4.805, 17.034], [1.852, 1.406, 20.997], [9.688, 6.656, 22.101], [1.409, 6.528, 16.668], [5.732, 4.904, 22.474], [1.419, 2.911, 12.618], [4.435, 6.654, 22.104], [5.687, 3.154, 20.519], [8.161, 1.351, 17.192], [6.706, 8.678, 15.044], [3.838, 3.166, 15.805], [3.29, 8.405, 22.526], [4.247, 8.341, 18.625], [0.483, 1.406, 22.469], [6.836, 1.43, 18.914], [1.374, 8.382, 18.741], [9.09, 9.916, 17.497], [0.22, 3.136, 18.387], [2.962, 10.156, 20.714], [8.212, 10.156, 20.717], [5.731, 8.405, 22.479], [2.852, 1.358, 16.832], [6.782, 8.378, 18.686], [9.479, 7.316, 17.13], [3.106, 3.14, 13.881], [0.277, 6.416, 13.472], [6.138, 9.642, 13.473], [3.986, 10.024, 16.775], [6.669, 10.362, 16.944], [1.769, 8.666, 15.08], [1.892, 4.457, 14.737], [2.849, 8.399, 17.073], [1.636, 3.079, 16.977]]}, "structure_after_r2SCAN": {"cell_angstrom": [10.5, 10.5, 28.0], "elements": "O O O Si O Si Si Si Si O O O Si O O Si O O Si O Si O O Si O Si O Si O Si O O O O O Si O O Si O Si O O O O O O Si O O O O O O O Si O Si Si Si Si O Si O O O O O Si O O O O Hf O Hf Hf O O O O O O O O O Hf Hf O O O Hf O Hf O O O O Hf O Hf O O O Hf O Hf Hf O O O O Hf Hf Hf O Hf Hf O Hf O O O Hf Hf Hf O O O Hf O Hf O O O O O O O O Hf O O O Zr O O Zr O Zr O O O O Zr O", "tags": "101001111001011111000011000010001111110101010010000100011110101101010100221221221222211121211122222122112111212212211112111122121221112121111222111111111111", "positions_angstrom": [[2.892, 5.352, 10.321], [8.64, 5.703, 7.75], [1.878, 9.71, 9.309], [5.654, 4.928, 6.94], [6.681, 10.021, 9.05], [5.406, 0.469, 8.967], [0.84, 2.508, 11.073], [3.938, 5.727, 11.506], [1.636, 4.831, 9.455], [6.353, 4.644, 8.387], [8.553, 8.902, 7.632], [0.394, 0.3, 13.866], [1.719, 0.686, 8.731], [10.053, 1.604, 11.358], [7.555, 6.028, 11.89], [8.888, 0.532, 11.225], [4.322, 9.832, 8.506], [8.602, 10.262, 12.649], [2.967, 1.622, 6.162], [2.766, 3.223, 5.851], [8.082, 9.222, 9.129], [2.188, 3.916, 8.22], [7.604, 7.727, 9.759], [9.38, 10.353, 14.096], [8.873, 7.211, 5.603], [7.969, 4.474, 8.597], [9.904, 9.843, 5.591], [2.728, 4.519, 6.805], [8.983, 3.975, 12.642], [0.227, 0.651, 6.132], [0.451, 7.987, 6.973], [4.494, 1.259, 5.669], [6.498, 3.493, 11.634], [9.179, 9.946, 10.063], [8.407, 4.381, 10.106], [3.201, 8.826, 9.104], [1.724, 1.656, 10.033], [5.308, 6.326, 10.831], [8.563, 2.838, 6.209], [9.4, 8.834, 14.71], [8.208, 5.837, 6.179], [5.096, 1.317, 10.346], [2.876, 1.287, 7.756], [5.744, 1.256, 12.884], [8.455, 3.114, 7.823], [5.592, 3.574, 6.075], [2.046, 9.484, 12.408], [9.53, 8.482, 6.419], [0.432, 0.506, 7.748], [6.58, 5.996, 6.132], [1.726, 0.815, 5.47], [3.245, 6.875, 12.453], [4.114, 5.325, 7.066], [0.811, 6.047, 8.759], [7.326, 1.817, 5.794], [6.733, 7.156, 11.034], [4.313, 9.118, 13.268], [1.867, 10.128, 13.911], [3.319, 8.477, 12.169], [1.43, 6.865, 7.507], [6.168, 1.899, 11.468], [1.761, 5.754, 6.356], [7.83, 4.45, 11.617], [0.623, 3.96, 10.375], [8.563, 4.352, 5.524], [4.072, 4.388, 12.446], [5.712, 1.647, 7.908], [3.711, 8.496, 10.596], [5.797, 2.002, 6.337], [7.559, 1.321, 10.883], [2.737, 7.598, 8.137], [9.898, 2.016, 5.828], [8.314, 3.195, 20.39], [9.788, 10.194, 21.775], [9.454, 3.094, 16.531], [9.79, 3.194, 21.775], [1.951, 8.444, 20.672], [6.514, 8.512, 11.862], [0.584, 4.942, 22.143], [3.064, 6.694, 20.387], [8.554, 0.893, 14.957], [5.785, 6.696, 20.194], [8.643, 1.445, 22.204], [3.392, 4.944, 22.202], [8.312, 6.697, 20.391], [4.432, 4.741, 17.897], [5.703, 3.18, 18.094], [0.178, 7.305, 14.934], [0.583, 8.445, 22.146], [6.971, 3.214, 16.555], [5.784, 10.194, 20.194], [5.456, 10.188, 18.06], [4.05, 6.7, 16.425], [0.41, 6.568, 18.118], [0.538, 3.193, 20.187], [5.832, 1.444, 22.15], [3.066, 3.194, 20.387], [8.644, 8.446, 22.204], [4.538, 3.193, 21.777], [4.431, 1.581, 17.981], [7.201, 1.446, 20.679], [3.391, 1.445, 22.2], [9.694, 1.517, 18.414], [6.942, 4.922, 18.55], [7.203, 4.945, 20.677], [9.656, 4.971, 18.221], [5.548, 6.622, 17.953], [0.371, 10.352, 18.14], [0.535, 10.193, 20.188], [7.015, 6.527, 16.551], [0.536, 6.695, 20.188], [8.644, 4.947, 22.203], [7.841, 8.541, 16.462], [7.199, 8.446, 20.68], [1.953, 4.943, 20.672], [1.545, 10.384, 16.584], [2.893, 4.862, 16.512], [10.604, 4.559, 13.619], [1.754, 4.994, 18.432], [4.535, 10.194, 21.778], [9.645, 5.381, 15.194], [2.777, 0.953, 14.369], [1.735, 1.451, 18.562], [8.274, 4.827, 16.74], [1.952, 1.445, 20.671], [9.788, 6.695, 21.775], [1.526, 6.578, 16.373], [5.833, 4.944, 22.148], [1.427, 2.924, 12.551], [4.536, 6.693, 21.778], [5.787, 3.194, 20.193], [8.25, 1.388, 16.905], [6.802, 8.648, 14.792], [3.965, 3.163, 15.601], [3.39, 8.444, 22.2], [4.358, 8.367, 18.3], [0.583, 1.445, 22.143], [6.935, 1.473, 18.596], [1.491, 8.419, 18.431], [9.176, 9.952, 17.218], [0.308, 3.176, 18.066], [3.063, 10.195, 20.388], [8.312, 10.195, 20.391], [5.831, 8.444, 22.153], [2.929, 1.394, 16.597], [6.894, 8.413, 18.396], [9.594, 7.369, 16.86], [3.225, 3.112, 13.695], [0.384, 6.397, 13.201], [6.167, 9.714, 13.334], [4.07, 10.073, 16.482], [6.753, 10.386, 16.635], [1.842, 8.699, 14.808], [2.05, 4.517, 14.518], [2.955, 8.426, 16.759], [1.718, 3.118, 16.67]]}, "run_times": ["melt and quench of 2 cells with the learned potential PET-MAD, 64 runs (156 atoms): 1,876 to 5,556 s each on 4 vCPUs (AMD EPYC, Intel Xeon).", "r²SCAN relaxation, 128 runs (156 atoms): 100 to 693 s each on 16 vCPUs (AMD EPYC, Intel Xeon).", "HSE06 single point, 4 runs (156 atoms): 367 to 879 s each on 16 vCPUs (AMD EPYC, Intel Xeon)."]}